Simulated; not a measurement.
{"material": "amorphous Si₀.₈Ge₀.₂O₁.₇₁N₀.₁₉ on 4H-SiC", "family": "amorphous insulators on GaN and silicon carbide", "design": {"channel": "4H-SiC", "host": "Si", "guest": "Ge", "share": 0.2, "nitrogen": 0.1}, "what": "one periodic stack of amorphous Si₀.₈Ge₀.₂O₁.₇₁N₀.₁₉ and 4H-SiC(0001), with two interfaces", "formula": "C120Ge7H24N8O70Si148", "method": "Quenched from the melt with the learned potential PET-MAD, and partly relaxed in r²SCAN with the channel's inner planes held. The barriers use this stack's line-up, HSE06 edges for the channel, and dielectric-dependent PBE0 edges for the vibrating glass. The channel is two mirrored halves, whose backs are capped with hydrogen and face each other across a gap.", "check_against_measurements": {"summary": "Barriers for holes were compared with 18 photoemission values from three groups, mostly of simple oxides on GaN. A change of insulator within one group's values was 0.63 eV off, against 1.03 eV for predicting no change, but among the metal oxides alone it was hardly better than predicting no change. Barriers for electrons failed the same check (1.6 eV off, no better than no change), and oxynitrides, the interface's own dipole and the other properties are unchecked.", "properties": {"barrier for holes": {"bar": "missed, with an error in a change of 0.63 eV, where 0.5 was allowed and predicting no change gives 1.03", "least_change_taken_as_resolved": "0.65 eV"}}, "failed": {"barrier for electrons": "an error in a change of 1.63 eV, against a bar of 0.50 and 1.60 for predicting no change"}}, "known_limit": "Against 12 measured cases on GaN and SiC, ten of this method's conduction edges were within about 0.8 eV, as often high as low. MgO's was about 3 eV too low, and that of an oxide of Al and Ti 1.5 eV too high. So a change in the barrier for electrons between insulators was no better than predicting none.", "caveats": ["By our own rule, a cell is partly crystallised if its cations' strongest Bragg peak is over half a perfect crystal's. Glassy ones have 0.15 to 0.4 of it, and some lie between.", "The hybrid's gaps of these glasses can miss those of real films by about 2 eV either way. Silica's is 9.9 eV against a measured 8.9 (Afanas'ev and Stesmans, 2000), and MgO's barriers on GaN are 2.3 eV for holes and 0.1 for electrons, against a measured 1.2 and 2.8 (Supardan and colleagues, 2019)."], "against_photoemission": "This very pair wasn't compared. In the check's SiO₂ on 4H-SiC, the insulator's conduction edge over the channel's valence edge is 0.13 eV above one group's measured value, and the barrier for holes is 0.88 eV above one group's measured value. Nitrogen moves the valence edge, and this design may miss by another amount.", "quench_ps": 13.8, "partly_crystallised": false, "strongest_bragg_peak_of_the_cations": 0.249, "barriers_ev": {"electrons": 2.453, "holes": 1.883}, "r2scan_gap_at_one_k_point_ev": 1.73, "largest_force_left_ev_angstrom": 0.03, "structure_from_learned_potential": {"lattice_angstrom": [[9.228, 5.328, 0.0], [-9.228, 5.328, 0.0], [0.0, 0.0, 44.192]], "sites_fractional": [["Si", 0.9903, 0.4954, 0.6189], ["Si", 0.1718, 0.8363, 0.6182], ["Si", 0.9961, 0.003, 0.6208], ["Si", 0.1588, 0.3285, 0.6219], ["Si", 0.3259, 0.6618, 0.6193], ["Si", 0.328, 0.1695, 0.62], ["Si", 0.5098, 0.5004, 0.6215], ["Si", 0.6594, 0.8301, 0.621], ["Si", 0.5022, 0.0074, 0.6188], ["Si", 0.6629, 0.3326, 0.6184], ["Si", 0.8434, 0.6722, 0.6198], ["Si", 0.8311, 0.1664, 0.6192], ["C", 0.1618, 0.663, 0.6054], ["C", 0.3348, 0.0054, 0.6055], ["C", 0.1621, 0.1671, 0.6058], ["C", 0.3348, 0.4971, 0.6091], ["C", 0.4943, 0.8322, 0.6067], ["C", 0.4965, 0.3325, 0.6054], ["C", 0.6709, 0.6696, 0.6071], ["C", 0.8268, 0.9961, 0.6062], ["C", 0.6685, 0.1696, 0.6048], ["C", 0.8291, 0.5008, 0.6047], ["C", 0.0051, 0.8404, 0.6062], ["C", 0.9986, 0.3337, 0.6056], ["Si", 0.1657, 0.6657, 0.5627], ["Si", 0.3336, 0.0015, 0.5628], ["Si", 0.1656, 0.1667, 0.5632], ["Si", 0.3335, 0.4987, 0.564], ["Si", 0.4991, 0.8332, 0.5632], ["Si", 0.4991, 0.3334, 0.5629], ["Si", 0.6676, 0.6672, 0.5636], ["Si", 0.8319, 0.9988, 0.5633], ["Si", 0.6673, 0.1674, 0.5625], ["Si", 0.8324, 0.5001, 0.5625], ["Si", 0.0008, 0.8351, 0.5631], ["Si", 1.0, 0.3333, 0.563], ["C", 0.1667, 0.5, 0.549], ["C", 0.3333, 0.8333, 0.549], ["C", 0.1667, 1.0, 0.549], ["C", 0.3333, 0.3333, 0.549], ["C", 0.5, 0.6667, 0.549], ["C", 0.5, 0.1667, 0.549], ["C", 0.6667, 0.5, 0.549], ["C", 0.8333, 0.8333, 0.549], ["C", 0.6667, 1.0, 0.549], ["C", 0.8333, 0.3333, 0.549], ["C", 0.0, 0.6667, 0.549], ["C", 0.0, 0.1667, 0.549], ["Si", 0.1667, 0.5, 0.5062], ["Si", 0.3333, 0.8333, 0.5062], ["Si", 0.1667, 1.0, 0.5062], ["Si", 0.3333, 0.3333, 0.5062], ["Si", 0.5, 0.6667, 0.5062], ["Si", 0.5, 0.1667, 0.5062], ["Si", 0.6667, 0.5, 0.5062], ["Si", 0.8333, 0.8333, 0.5062], ["Si", 0.6667, 1.0, 0.5062], ["Si", 0.8333, 0.3333, 0.5062], ["Si", 0.0, 0.6667, 0.5062], ["Si", 0.0, 0.1667, 0.5062], ["C", 0.1667, 0.6667, 0.4919], ["C", 0.3333, 0.0, 0.4919], ["C", 0.1667, 0.1667, 0.4919], ["C", 0.3333, 0.5, 0.4919], ["C", 0.5, 0.8333, 0.4919], ["C", 0.5, 0.3333, 0.4919], ["C", 0.6667, 0.6667, 0.4919], ["C", 0.8333, 0.0, 0.4919], ["C", 0.6667, 0.1667, 0.4919], ["C", 0.8333, 0.5, 0.4919], ["C", 0.0, 0.8333, 0.4919], ["C", 0.0, 0.3333, 0.4919], ["Si", 0.1667, 0.6667, 0.4492], ["Si", 0.3333, 0.0, 0.4492], ["Si", 0.1667, 0.1667, 0.4492], ["Si", 0.3333, 0.5, 0.4492], ["Si", 0.5, 0.8333, 0.4492], ["Si", 0.5, 0.3333, 0.4492], ["Si", 0.6667, 0.6667, 0.4492], ["Si", 0.8333, 0.0, 0.4492], ["Si", 0.6667, 0.1667, 0.4492], ["Si", 0.8333, 0.5, 0.4492], ["Si", 0.0, 0.8333, 0.4492], ["Si", 0.0, 0.3333, 0.4492], ["C", 1.0, 0.5, 0.4351], ["C", 0.1667, 0.8333, 0.4351], ["C", 0.0, 0.0, 0.4351], ["C", 0.1667, 0.3333, 0.4351], ["C", 0.3333, 0.6667, 0.4351], ["C", 0.3333, 0.1667, 0.4351], ["C", 0.5, 0.5, 0.4351], ["C", 0.6667, 0.8333, 0.4351], ["C", 0.5, 1.0, 0.4351], ["C", 0.6667, 0.3333, 0.4351], ["C", 0.8333, 0.6667, 0.4351], ["C", 0.8333, 0.1667, 0.4351], ["Si", 1.0, 0.5, 0.3922], ["Si", 0.1667, 0.8333, 0.3922], ["Si", 0.0, 0.0, 0.3922], ["Si", 0.1667, 0.3333, 0.3922], ["Si", 0.3333, 0.6667, 0.3922], ["Si", 0.3333, 0.1667, 0.3922], ["Si", 0.5, 0.5, 0.3922], ["Si", 0.6667, 0.8333, 0.3922], ["Si", 0.5, 1.0, 0.3922], ["Si", 0.6667, 0.3333, 0.3922], ["Si", 0.8333, 0.6667, 0.3922], ["Si", 0.8333, 0.1667, 0.3922], ["C", 0.1667, 0.6667, 0.3779], ["C", 0.3333, 0.0, 0.3779], ["C", 0.1667, 0.1667, 0.3779], ["C", 0.3333, 0.5, 0.3779], ["C", 0.5, 0.8333, 0.3779], ["C", 0.5, 0.3333, 0.3779], ["C", 0.6667, 0.6667, 0.3779], ["C", 0.8333, 0.0, 0.3779], ["C", 0.6667, 0.1667, 0.3779], ["C", 0.8333, 0.5, 0.3779], ["C", 0.0, 0.8333, 0.3779], ["C", 0.0, 0.3333, 0.3779], ["H", 0.1667, 0.6667, 0.3537], ["H", 0.3333, 0.0, 0.3537], ["H", 0.1667, 0.1667, 0.3537], ["H", 0.3333, 0.5, 0.3537], ["H", 0.5, 0.8333, 0.3537], ["H", 0.5, 0.3333, 0.3537], ["H", 0.6667, 0.6667, 0.3537], ["H", 0.8333, 0.0, 0.3537], ["H", 0.6667, 0.1667, 0.3537], ["H", 0.8333, 0.5, 0.3537], ["H", 0.0, 0.8333, 0.3537], ["H", 0.0, 0.3333, 0.3537], ["Si", 0.9979, 0.5096, 0.9986], ["Si", 0.1801, 0.843, 0.0002], ["Si", 0.0062, 0.0063, 0.0001], ["Si", 0.1708, 0.3347, 0.9988], ["Si", 0.3379, 0.6692, 0.0013], ["Si", 0.3359, 0.1708, 0.0012], ["Si", 0.5098, 0.5086, 0.9979], ["Si", 0.6689, 0.8379, 0.0012], ["Si", 0.5034, 0.9988, 0.0001], ["Si", 0.6705, 0.3389, 0.0007], ["Si", 0.8419, 0.6846, 0.9995], ["Si", 0.8323, 0.1691, 0.9984], ["C", 0.1689, 0.6694, 0.0134], ["C", 0.342, 0.0073, 0.0149], ["C", 0.169, 0.171, 0.0154], ["C", 0.3379, 0.5011, 0.0129], ["C", 0.5025, 0.8353, 0.0162], ["C", 0.5036, 0.3393, 0.0133], ["C", 0.6715, 0.6728, 0.0142], ["C", 0.8371, 0.0049, 0.0135], ["C", 0.6682, 0.1696, 0.0138], ["C", 0.8346, 0.5097, 0.014], ["C", 0.0101, 0.8414, 0.0143], ["C", 0.002, 0.3393, 0.0113], ["Si", 0.1665, 0.6668, 0.0567], ["Si", 0.3349, 0.0012, 0.0573], ["Si", 0.1667, 0.1672, 0.0573], ["Si", 0.3343, 0.4997, 0.0564], ["Si", 0.5004, 0.8337, 0.0578], ["Si", 0.5006, 0.3347, 0.0567], ["Si", 0.6672, 0.6672, 0.057], ["Si", 0.834, 0.0011, 0.0567], ["Si", 0.6667, 0.1668, 0.0568], ["Si", 0.8336, 0.5022, 0.0568], ["Si", 0.0019, 0.8346, 0.057], ["Si", 0.0003, 0.3344, 0.0559], ["C", 0.1667, 0.5, 0.0711], ["C", 0.3333, 0.8333, 0.0711], ["C", 0.1667, 1.0, 0.0711], ["C", 0.3333, 0.3333, 0.0711], ["C", 0.5, 0.6667, 0.0711], ["C", 0.5, 0.1667, 0.0711], ["C", 0.6667, 0.5, 0.0711], ["C", 0.8333, 0.8333, 0.0711], ["C", 0.6667, 1.0, 0.0711], ["C", 0.8333, 0.3333, 0.0711], ["C", 0.0, 0.6667, 0.0711], ["C", 0.0, 0.1667, 0.0711], ["Si", 0.1667, 0.5, 0.114], ["Si", 0.3333, 0.8333, 0.114], ["Si", 0.1667, 1.0, 0.114], ["Si", 0.3333, 0.3333, 0.114], ["Si", 0.5, 0.6667, 0.114], ["Si", 0.5, 0.1667, 0.114], ["Si", 0.6667, 0.5, 0.114], ["Si", 0.8333, 0.8333, 0.114], ["Si", 0.6667, 1.0, 0.114], ["Si", 0.8333, 0.3333, 0.114], ["Si", 0.0, 0.6667, 0.114], ["Si", 0.0, 0.1667, 0.114], ["C", 0.1667, 0.6667, 0.1282], ["C", 0.3333, 0.0, 0.1282], ["C", 0.1667, 0.1667, 0.1282], ["C", 0.3333, 0.5, 0.1282], ["C", 0.5, 0.8333, 0.1282], ["C", 0.5, 0.3333, 0.1282], ["C", 0.6667, 0.6667, 0.1282], ["C", 0.8333, 0.0, 0.1282], ["C", 0.6667, 0.1667, 0.1282], ["C", 0.8333, 0.5, 0.1282], ["C", 0.0, 0.8333, 0.1282], ["C", 0.0, 0.3333, 0.1282], ["Si", 0.1667, 0.6667, 0.1709], ["Si", 0.3333, 0.0, 0.1709], ["Si", 0.1667, 0.1667, 0.1709], ["Si", 0.3333, 0.5, 0.1709], ["Si", 0.5, 0.8333, 0.1709], ["Si", 0.5, 0.3333, 0.1709], ["Si", 0.6667, 0.6667, 0.1709], ["Si", 0.8333, 0.0, 0.1709], ["Si", 0.6667, 0.1667, 0.1709], ["Si", 0.8333, 0.5, 0.1709], ["Si", 0.0, 0.8333, 0.1709], ["Si", 0.0, 0.3333, 0.1709], ["C", 1.0, 0.5, 0.1851], ["C", 0.1667, 0.8333, 0.1851], ["C", 0.0, 0.0, 0.1851], ["C", 0.1667, 0.3333, 0.1851], ["C", 0.3333, 0.6667, 0.1851], ["C", 0.3333, 0.1667, 0.1851], ["C", 0.5, 0.5, 0.1851], ["C", 0.6667, 0.8333, 0.1851], ["C", 0.5, 1.0, 0.1851], ["C", 0.6667, 0.3333, 0.1851], ["C", 0.8333, 0.6667, 0.1851], ["C", 0.8333, 0.1667, 0.1851], ["Si", 1.0, 0.5, 0.2279], ["Si", 0.1667, 0.8333, 0.2279], ["Si", 0.0, 0.0, 0.2279], ["Si", 0.1667, 0.3333, 0.2279], ["Si", 0.3333, 0.6667, 0.2279], ["Si", 0.3333, 0.1667, 0.2279], ["Si", 0.5, 0.5, 0.2279], ["Si", 0.6667, 0.8333, 0.2279], ["Si", 0.5, 1.0, 0.2279], ["Si", 0.6667, 0.3333, 0.2279], ["Si", 0.8333, 0.6667, 0.2279], ["Si", 0.8333, 0.1667, 0.2279], ["C", 0.1667, 0.6667, 0.2422], ["C", 0.3333, 0.0, 0.2422], ["C", 0.1667, 0.1667, 0.2422], ["C", 0.3333, 0.5, 0.2422], ["C", 0.5, 0.8333, 0.2422], ["C", 0.5, 0.3333, 0.2422], ["C", 0.6667, 0.6667, 0.2422], ["C", 0.8333, 0.0, 0.2422], ["C", 0.6667, 0.1667, 0.2422], ["C", 0.8333, 0.5, 0.2422], ["C", 0.0, 0.8333, 0.2422], ["C", 0.0, 0.3333, 0.2422], ["H", 0.1667, 0.6667, 0.2664], ["H", 0.3333, 0.0, 0.2664], ["H", 0.1667, 0.1667, 0.2664], ["H", 0.3333, 0.5, 0.2664], ["H", 0.5, 0.8333, 0.2664], ["H", 0.5, 0.3333, 0.2664], ["H", 0.6667, 0.6667, 0.2664], ["H", 0.8333, 0.0, 0.2664], ["H", 0.6667, 0.1667, 0.2664], ["H", 0.8333, 0.5, 0.2664], ["H", 0.0, 0.8333, 0.2664], ["H", 0.0, 0.3333, 0.2664], ["O", 0.3526, 0.0392, 0.6994], ["Si", 0.3138, 0.2843, 0.8908], ["O", 0.5217, 0.0353, 0.6548], ["Si", 0.6138, 0.4231, 0.6796], ["O", 0.5257, 0.6399, 0.8375], ["Si", 0.2397, 0.7493, 0.6795], ["O", 0.924, 0.1611, 0.912], ["O", 0.268, 0.6355, 0.7415], ["O", 0.8105, 0.1627, 0.9619], ["O", 0.0895, 0.9212, 0.8659], ["O", 0.743, 0.3427, 0.7504], ["O", 0.1251, 0.302, 0.6587], ["Si", 0.4321, 0.6608, 0.7483], ["O", 0.2503, 0.6122, 0.8659], ["O", 0.1995, 0.8344, 0.6546], ["O", 0.5009, 0.7866, 0.9148], ["Si", 0.5102, 0.0632, 0.8884], ["Si", 0.3322, 0.1759, 0.6933], ["O", 0.8032, 0.7718, 0.8538], ["O", 0.7523, 0.1052, 0.7555], ["O", 0.3605, 0.6819, 0.9647], ["O", 0.9375, 0.1364, 0.7084], ["N", 0.0218, 0.0156, 0.9611], ["O", 0.4988, 0.0926, 0.7641], ["O", 0.2752, 0.1133, 0.7693], ["O", 0.1951, 0.1408, 0.714], ["O", 0.2298, 0.7387, 0.9143], ["O", 0.0043, 0.3493, 0.8533], ["Ge", 0.1237, 0.8728, 0.8299], ["O", 0.7643, 0.5378, 0.9216], ["O", 0.3164, 0.1812, 0.6567], ["N", 0.4561, 0.5766, 0.7761], ["O", 0.7942, 0.9069, 0.7863], ["O", 0.0026, 0.9143, 0.7508], ["O", 0.8434, 0.3489, 0.9178], ["Si", 0.1834, 0.4501, 0.8535], ["O", 0.1921, 0.1497, 0.9123], ["O", 0.5894, 0.6125, 0.8928], ["O", 0.8862, 0.6839, 0.6559], ["Si", 0.6472, 0.1717, 0.7452], ["O", 0.4842, 0.6284, 0.7135], ["Ge", 0.9777, 0.2457, 0.7427], ["Si", 0.9255, 0.5858, 0.6788], ["O", 0.5918, 0.9876, 0.8102], ["O", 0.6439, 0.084, 0.9098], ["O", 0.9667, 0.4905, 0.6555], ["O", 0.5038, 0.967, 0.9633], ["Si", 0.9765, 0.1598, 0.6732], ["O", 0.9983, 0.5792, 0.7573], ["Si", 0.93, 0.9054, 0.8731], ["Si", 0.6441, 0.6277, 0.8579], ["Si", 0.8831, 0.4258, 0.7731], ["O", 0.0831, 0.1889, 0.7612], ["O", 0.0391, 0.4038, 0.7196], ["Si", 0.232, 0.8788, 0.9281], ["O", 0.971, 0.5254, 0.962], ["O", 0.3707, 0.0198, 0.9114], ["O", 0.8266, 0.4419, 0.8053], ["Ge", 0.3608, 0.7533, 0.889], ["O", 0.827, 0.6825, 0.7914], ["N", 0.0865, 0.6605, 0.7003], ["N", 0.3118, 0.9524, 0.8145], ["O", 0.5473, 0.5063, 0.6584], ["Si", 0.9466, 0.8631, 0.9388], ["N", 0.448, 0.9123, 0.865], ["O", 0.073, 0.8513, 0.9217], ["N", 0.407, 0.8392, 0.6966], ["O", 0.5323, 0.5298, 0.9609], ["O", 0.6493, 0.3305, 0.655], ["Si", 0.7988, 0.184, 0.9259], ["O", 0.3083, 0.6523, 0.658], ["Si", 0.9113, 0.8545, 0.7831], ["O", 0.6332, 0.8119, 0.6586], ["O", 0.7706, 0.5088, 0.6972], ["Si", 0.8345, 0.5845, 0.8198], ["Ge", 0.5899, 0.5148, 0.9245], ["O", 0.0396, 0.9427, 0.8073], ["Si", 0.4306, 0.8918, 0.8262], ["N", 0.2045, 0.3481, 0.8808], ["Ge", 0.66, 0.9436, 0.7783], ["Si", 0.5041, 0.8207, 0.9503], ["Si", 0.5417, 0.3104, 0.8444], ["Si", 0.1378, 0.0831, 0.7488], ["O", 0.2186, 0.8621, 0.9647], ["O", 0.4463, 0.3478, 0.9148], ["O", 0.1754, 0.31, 0.9617], ["Si", 0.4061, 0.5974, 0.8099], ["O", 0.9411, 0.0521, 0.8594], ["O", 0.4827, 0.3228, 0.7023], ["O", 0.6253, 0.1333, 0.7094], ["O", 0.9868, 0.0222, 0.6577], ["O", 0.5738, 0.2062, 0.8669], ["O", 0.3881, 0.2822, 0.8588], ["Ge", 0.4888, 0.7352, 0.6841], ["Si", 0.1777, 0.166, 0.9485], ["O", 0.3183, 0.1676, 0.9644], ["O", 0.0034, 0.6824, 0.832], ["Si", 0.8219, 0.449, 0.9416], ["O", 0.6831, 0.3484, 0.9637], ["N", 0.6771, 0.4956, 0.8432], ["Si", 0.3933, 0.103, 0.7901], ["O", 0.3697, 0.7319, 0.8129], ["O", 0.854, 0.729, 0.963], ["O", 0.4998, 0.2448, 0.8102], ["O", 0.8416, 0.1639, 0.6559], ["O", 0.8677, 0.8745, 0.9082], ["Ge", 0.0102, 0.2182, 0.8775], ["O", 0.2556, 0.4558, 0.8214], ["Si", 0.487, 0.0193, 0.6905], ["O", 0.9631, 0.3327, 0.776], ["O", 0.5356, 0.8398, 0.7508], ["O", 0.6539, 0.8367, 0.964], ["Si", 0.1023, 0.5693, 0.7318]]}, "structure_after_r2scan": {"lattice_angstrom": [[9.228, 5.328, 0.0], [-9.228, 5.328, 0.0], [0.0, 0.0, 44.192]], "sites_fractional": [["Si", 0.9886, 0.4922, 0.619], ["Si", 0.17, 0.8328, 0.6188], ["Si", 0.9948, 0.9996, 0.6208], ["Si", 0.1574, 0.3253, 0.6222], ["Si", 0.324, 0.6588, 0.6194], ["Si", 0.3264, 0.1658, 0.6203], ["Si", 0.5081, 0.4972, 0.6218], ["Si", 0.6576, 0.8267, 0.6212], ["Si", 0.5005, 0.0038, 0.6192], ["Si", 0.6611, 0.3292, 0.6185], ["Si", 0.8415, 0.6687, 0.6202], ["Si", 0.8297, 0.1633, 0.6194], ["C", 0.1601, 0.6603, 0.6055], ["C", 0.3331, 0.002, 0.6058], ["C", 0.1613, 0.1644, 0.6058], ["C", 0.3334, 0.4946, 0.6093], ["C", 0.4928, 0.8294, 0.6068], ["C", 0.4949, 0.3295, 0.6055], ["C", 0.6695, 0.6667, 0.6072], ["C", 0.8252, 0.9932, 0.6062], ["C", 0.6668, 0.1664, 0.605], ["C", 0.8275, 0.4977, 0.6048], ["C", 0.0035, 0.837, 0.6064], ["C", 0.9973, 0.3312, 0.6057], ["Si", 0.1654, 0.6652, 0.5629], ["Si", 0.3333, 0.001, 0.5631], ["Si", 0.1655, 0.1663, 0.5634], ["Si", 0.3333, 0.4981, 0.5642], ["Si", 0.4989, 0.8328, 0.5634], ["Si", 0.4988, 0.3328, 0.5631], ["Si", 0.6677, 0.6668, 0.5637], ["Si", 0.8315, 0.9981, 0.5634], ["Si", 0.6672, 0.1669, 0.5627], ["Si", 0.832, 0.4995, 0.5627], ["Si", 0.0007, 0.8347, 0.5633], ["Si", 0.9997, 0.3329, 0.5632], ["C", 0.1667, 0.5, 0.549], ["C", 0.3333, 0.8333, 0.549], ["C", 0.1667, 1.0, 0.549], ["C", 0.3333, 0.3333, 0.549], ["C", 0.5, 0.6667, 0.549], ["C", 0.5, 0.1667, 0.549], ["C", 0.6667, 0.5, 0.549], ["C", 0.8333, 0.8333, 0.549], ["C", 0.6667, 1.0, 0.549], ["C", 0.8333, 0.3333, 0.549], ["C", 0.0, 0.6667, 0.549], ["C", 0.0, 0.1667, 0.549], ["Si", 0.1667, 0.5, 0.5062], ["Si", 0.3333, 0.8333, 0.5062], ["Si", 0.1667, 1.0, 0.5062], ["Si", 0.3333, 0.3333, 0.5062], ["Si", 0.5, 0.6667, 0.5062], ["Si", 0.5, 0.1667, 0.5062], ["Si", 0.6667, 0.5, 0.5062], ["Si", 0.8333, 0.8333, 0.5062], ["Si", 0.6667, 1.0, 0.5062], ["Si", 0.8333, 0.3333, 0.5062], ["Si", 0.0, 0.6667, 0.5062], ["Si", 0.0, 0.1667, 0.5062], ["C", 0.1667, 0.6667, 0.4919], ["C", 0.3333, 0.0, 0.4919], ["C", 0.1667, 0.1667, 0.4919], ["C", 0.3333, 0.5, 0.4919], ["C", 0.5, 0.8333, 0.4919], ["C", 0.5, 0.3333, 0.4919], ["C", 0.6667, 0.6667, 0.4919], ["C", 0.8333, 0.0, 0.4919], ["C", 0.6667, 0.1667, 0.4919], ["C", 0.8333, 0.5, 0.4919], ["C", 0.0, 0.8333, 0.4919], ["C", 0.0, 0.3333, 0.4919], ["Si", 0.1667, 0.6667, 0.4492], ["Si", 0.3333, 0.0, 0.4492], ["Si", 0.1667, 0.1667, 0.4492], ["Si", 0.3333, 0.5, 0.4492], ["Si", 0.5, 0.8333, 0.4492], ["Si", 0.5, 0.3333, 0.4492], ["Si", 0.6667, 0.6667, 0.4492], ["Si", 0.8333, 0.0, 0.4492], ["Si", 0.6667, 0.1667, 0.4492], ["Si", 0.8333, 0.5, 0.4492], ["Si", 0.0, 0.8333, 0.4492], ["Si", 0.0, 0.3333, 0.4492], ["C", 1.0, 0.5, 0.4351], ["C", 0.1667, 0.8333, 0.4351], ["C", 0.0, 0.0, 0.4351], ["C", 0.1667, 0.3333, 0.4351], ["C", 0.3333, 0.6667, 0.4351], ["C", 0.3333, 0.1667, 0.4351], ["C", 0.5, 0.5, 0.4351], ["C", 0.6667, 0.8333, 0.4351], ["C", 0.5, 1.0, 0.4351], ["C", 0.6667, 0.3333, 0.4351], ["C", 0.8333, 0.6667, 0.4351], ["C", 0.8333, 0.1667, 0.4351], ["Si", 1.0, 0.5, 0.3922], ["Si", 0.1667, 0.8333, 0.3922], ["Si", 0.0, 0.0, 0.3922], ["Si", 0.1667, 0.3333, 0.3922], ["Si", 0.3333, 0.6667, 0.3922], ["Si", 0.3333, 0.1667, 0.3922], ["Si", 0.5, 0.5, 0.3922], ["Si", 0.6667, 0.8333, 0.3922], ["Si", 0.5, 1.0, 0.3922], ["Si", 0.6667, 0.3333, 0.3922], ["Si", 0.8333, 0.6667, 0.3922], ["Si", 0.8333, 0.1667, 0.3922], ["C", 0.1667, 0.6667, 0.3779], ["C", 0.3333, 0.0, 0.3779], ["C", 0.1667, 0.1667, 0.3779], ["C", 0.3333, 0.5, 0.3779], ["C", 0.5, 0.8333, 0.3779], ["C", 0.5, 0.3333, 0.3779], ["C", 0.6667, 0.6667, 0.3779], ["C", 0.8333, 0.0, 0.3779], ["C", 0.6667, 0.1667, 0.3779], ["C", 0.8333, 0.5, 0.3779], ["C", 0.0, 0.8333, 0.3779], ["C", 0.0, 0.3333, 0.3779], ["H", 0.1667, 0.6667, 0.3537], ["H", 0.3333, 0.0, 0.3537], ["H", 0.1667, 0.1667, 0.3537], ["H", 0.3333, 0.5, 0.3537], ["H", 0.5, 0.8333, 0.3537], ["H", 0.5, 0.3333, 0.3537], ["H", 0.6667, 0.6667, 0.3537], ["H", 0.8333, 0.0, 0.3537], ["H", 0.6667, 0.1667, 0.3537], ["H", 0.8333, 0.5, 0.3537], ["H", 0.0, 0.8333, 0.3537], ["H", 0.0, 0.3333, 0.3537], ["Si", 0.996, 0.5051, 0.9986], ["Si", 0.1778, 0.8388, 0.0002], ["Si", 0.0037, 0.0012, 0.0003], ["Si", 0.1689, 0.3303, 0.9987], ["Si", 0.3358, 0.6655, 0.0015], ["Si", 0.3343, 0.167, 0.0014], ["Si", 0.5078, 0.5045, 0.998], ["Si", 0.6672, 0.8339, 0.0015], ["Si", 0.5017, 0.995, 0.0002], ["Si", 0.6686, 0.335, 0.0009], ["Si", 0.8396, 0.6793, 0.9999], ["Si", 0.8307, 0.1655, 0.9986], ["C", 0.1671, 0.6659, 0.0134], ["C", 0.3401, 0.0036, 0.0149], ["C", 0.1673, 0.1672, 0.0154], ["C", 0.3359, 0.4975, 0.0129], ["C", 0.501, 0.832, 0.0163], ["C", 0.5022, 0.3358, 0.0134], ["C", 0.6697, 0.6691, 0.0144], ["C", 0.8354, 0.0016, 0.0136], ["C", 0.6668, 0.1663, 0.0139], ["C", 0.8331, 0.5058, 0.0142], ["C", 0.0081, 0.8372, 0.0145], ["C", 0.0007, 0.3358, 0.0112], ["Si", 0.1661, 0.6661, 0.0566], ["Si", 0.3348, 0.0007, 0.0572], ["Si", 0.1663, 0.1665, 0.0573], ["Si", 0.334, 0.4989, 0.0563], ["Si", 0.5002, 0.8332, 0.0578], ["Si", 0.5003, 0.3341, 0.0566], ["Si", 0.6668, 0.6665, 0.0569], ["Si", 0.8337, 0.0005, 0.0567], ["Si", 0.6662, 0.166, 0.0567], ["Si", 0.8333, 0.5016, 0.0568], ["Si", 0.0017, 0.8339, 0.0569], ["Si", 0.0001, 0.3338, 0.0558], ["C", 0.1667, 0.5, 0.0711], ["C", 0.3333, 0.8333, 0.0711], ["C", 0.1667, 1.0, 0.0711], ["C", 0.3333, 0.3333, 0.0711], ["C", 0.5, 0.6667, 0.0711], ["C", 0.5, 0.1667, 0.0711], ["C", 0.6667, 0.5, 0.0711], ["C", 0.8333, 0.8333, 0.0711], ["C", 0.6667, 1.0, 0.0711], ["C", 0.8333, 0.3333, 0.0711], ["C", 0.0, 0.6667, 0.0711], ["C", 0.0, 0.1667, 0.0711], ["Si", 0.1667, 0.5, 0.114], ["Si", 0.3333, 0.8333, 0.114], ["Si", 0.1667, 1.0, 0.114], ["Si", 0.3333, 0.3333, 0.114], ["Si", 0.5, 0.6667, 0.114], ["Si", 0.5, 0.1667, 0.114], ["Si", 0.6667, 0.5, 0.114], ["Si", 0.8333, 0.8333, 0.114], ["Si", 0.6667, 1.0, 0.114], ["Si", 0.8333, 0.3333, 0.114], ["Si", 0.0, 0.6667, 0.114], ["Si", 0.0, 0.1667, 0.114], ["C", 0.1667, 0.6667, 0.1282], ["C", 0.3333, 0.0, 0.1282], ["C", 0.1667, 0.1667, 0.1282], ["C", 0.3333, 0.5, 0.1282], ["C", 0.5, 0.8333, 0.1282], ["C", 0.5, 0.3333, 0.1282], ["C", 0.6667, 0.6667, 0.1282], ["C", 0.8333, 0.0, 0.1282], ["C", 0.6667, 0.1667, 0.1282], ["C", 0.8333, 0.5, 0.1282], ["C", 0.0, 0.8333, 0.1282], ["C", 0.0, 0.3333, 0.1282], ["Si", 0.1667, 0.6667, 0.1709], ["Si", 0.3333, 0.0, 0.1709], ["Si", 0.1667, 0.1667, 0.1709], ["Si", 0.3333, 0.5, 0.1709], ["Si", 0.5, 0.8333, 0.1709], ["Si", 0.5, 0.3333, 0.1709], ["Si", 0.6667, 0.6667, 0.1709], ["Si", 0.8333, 0.0, 0.1709], ["Si", 0.6667, 0.1667, 0.1709], ["Si", 0.8333, 0.5, 0.1709], ["Si", 0.0, 0.8333, 0.1709], ["Si", 0.0, 0.3333, 0.1709], ["C", 1.0, 0.5, 0.1851], ["C", 0.1667, 0.8333, 0.1851], ["C", 0.0, 0.0, 0.1851], ["C", 0.1667, 0.3333, 0.1851], ["C", 0.3333, 0.6667, 0.1851], ["C", 0.3333, 0.1667, 0.1851], ["C", 0.5, 0.5, 0.1851], ["C", 0.6667, 0.8333, 0.1851], ["C", 0.5, 1.0, 0.1851], ["C", 0.6667, 0.3333, 0.1851], ["C", 0.8333, 0.6667, 0.1851], ["C", 0.8333, 0.1667, 0.1851], ["Si", 1.0, 0.5, 0.2279], ["Si", 0.1667, 0.8333, 0.2279], ["Si", 0.0, 0.0, 0.2279], ["Si", 0.1667, 0.3333, 0.2279], ["Si", 0.3333, 0.6667, 0.2279], ["Si", 0.3333, 0.1667, 0.2279], ["Si", 0.5, 0.5, 0.2279], ["Si", 0.6667, 0.8333, 0.2279], ["Si", 0.5, 1.0, 0.2279], ["Si", 0.6667, 0.3333, 0.2279], ["Si", 0.8333, 0.6667, 0.2279], ["Si", 0.8333, 0.1667, 0.2279], ["C", 0.1667, 0.6667, 0.2422], ["C", 0.3333, 0.0, 0.2422], ["C", 0.1667, 0.1667, 0.2422], ["C", 0.3333, 0.5, 0.2422], ["C", 0.5, 0.8333, 0.2422], ["C", 0.5, 0.3333, 0.2422], ["C", 0.6667, 0.6667, 0.2422], ["C", 0.8333, 0.0, 0.2422], ["C", 0.6667, 0.1667, 0.2422], ["C", 0.8333, 0.5, 0.2422], ["C", 0.0, 0.8333, 0.2422], ["C", 0.0, 0.3333, 0.2422], ["H", 0.1667, 0.6667, 0.2664], ["H", 0.3333, 0.0, 0.2664], ["H", 0.1667, 0.1667, 0.2664], ["H", 0.3333, 0.5, 0.2664], ["H", 0.5, 0.8333, 0.2664], ["H", 0.5, 0.3333, 0.2664], ["H", 0.6667, 0.6667, 0.2664], ["H", 0.8333, 0.0, 0.2664], ["H", 0.6667, 0.1667, 0.2664], ["H", 0.8333, 0.5, 0.2664], ["H", 0.0, 0.8333, 0.2664], ["H", 0.0, 0.3333, 0.2664], ["O", 0.3504, 0.0309, 0.6999], ["Si", 0.3107, 0.2687, 0.891], ["O", 0.5199, 0.0287, 0.6552], ["Si", 0.6105, 0.4161, 0.6798], ["O", 0.5205, 0.6214, 0.8365], ["Si", 0.2356, 0.7425, 0.6799], ["O", 0.9231, 0.1528, 0.9124], ["O", 0.2639, 0.6276, 0.7411], ["O", 0.8085, 0.1564, 0.962], ["O", 0.0818, 0.9078, 0.8659], ["O", 0.736, 0.3261, 0.7515], ["O", 0.1231, 0.2969, 0.659], ["Si", 0.4253, 0.6458, 0.7477], ["O", 0.2507, 0.5939, 0.8672], ["O", 0.1953, 0.8281, 0.6552], ["O", 0.4982, 0.7768, 0.9153], ["Si", 0.5081, 0.0476, 0.8882], ["Si", 0.3291, 0.1669, 0.6936], ["O", 0.7958, 0.7546, 0.854], ["O", 0.7467, 0.088, 0.7558], ["O", 0.359, 0.677, 0.965], ["O", 0.9345, 0.126, 0.7082], ["N", 0.0202, 0.0071, 0.9612], ["O", 0.4927, 0.074, 0.7645], ["O", 0.2696, 0.0971, 0.7698], ["O", 0.192, 0.1294, 0.7144], ["O", 0.2258, 0.7258, 0.9146], ["O", 0.0001, 0.3361, 0.8538], ["Ge", 0.1181, 0.8569, 0.8304], ["O", 0.7603, 0.5297, 0.9217], ["O", 0.313, 0.1729, 0.657], ["N", 0.4458, 0.5588, 0.7754], ["O", 0.788, 0.887, 0.7861], ["O", 0.999, 0.898, 0.7509], ["O", 0.8376, 0.3384, 0.9179], ["Si", 0.1793, 0.4335, 0.8537], ["O", 0.1898, 0.1361, 0.9129], ["O", 0.5789, 0.5954, 0.8921], ["O", 0.884, 0.6782, 0.6562], ["Si", 0.6421, 0.1551, 0.746], ["O", 0.4756, 0.6139, 0.7126], ["Ge", 0.9744, 0.232, 0.7428], ["Si", 0.922, 0.579, 0.679], ["O", 0.5874, 0.9688, 0.8103], ["O", 0.6418, 0.0714, 0.91], ["O", 0.9632, 0.4842, 0.6556], ["O", 0.5024, 0.9612, 0.9635], ["Si", 0.9744, 0.1536, 0.6731], ["O", 0.9929, 0.5627, 0.7576], ["Si", 0.9213, 0.8895, 0.8732], ["Si", 0.637, 0.6099, 0.8574], ["Si", 0.8782, 0.4095, 0.7735], ["O", 0.0758, 0.171, 0.7615], ["O", 0.0387, 0.392, 0.72], ["Si", 0.2278, 0.8665, 0.928], ["O", 0.9672, 0.5176, 0.962], ["O", 0.368, 0.0056, 0.9111], ["O", 0.8262, 0.426, 0.8061], ["Ge", 0.3572, 0.7383, 0.8896], ["O", 0.825, 0.6655, 0.7919], ["N", 0.0821, 0.6511, 0.7006], ["N", 0.3066, 0.9356, 0.8149], ["O", 0.5456, 0.5005, 0.6586], ["Si", 0.9441, 0.8539, 0.939], ["N", 0.4449, 0.8954, 0.8651], ["O", 0.0683, 0.8381, 0.9219], ["N", 0.4033, 0.8303, 0.6966], ["O", 0.5304, 0.5228, 0.961], ["O", 0.6465, 0.3241, 0.6552], ["Si", 0.7967, 0.1746, 0.9259], ["O", 0.3037, 0.6456, 0.6581], ["Si", 0.9069, 0.8371, 0.7832], ["O", 0.6292, 0.8043, 0.6588], ["O", 0.7672, 0.5013, 0.6974], ["Si", 0.8317, 0.5678, 0.8204], ["Ge", 0.5845, 0.5035, 0.9245], ["O", 0.0341, 0.9261, 0.8075], ["Si", 0.4257, 0.8743, 0.8263], ["N", 0.1986, 0.3277, 0.8802], ["Ge", 0.6549, 0.9256, 0.7782], ["Si", 0.5026, 0.8149, 0.9506], ["Si", 0.539, 0.2938, 0.8444], ["Si", 0.1333, 0.0675, 0.749], ["O", 0.2172, 0.8556, 0.9646], ["O", 0.4426, 0.3344, 0.9153], ["O", 0.1725, 0.3023, 0.9618], ["Si", 0.3985, 0.5793, 0.8094], ["O", 0.9278, 0.0343, 0.8596], ["O", 0.4795, 0.3142, 0.7024], ["O", 0.6222, 0.1222, 0.7099], ["O", 0.9847, 0.0165, 0.6576], ["O", 0.5724, 0.1893, 0.8664], ["O", 0.387, 0.2661, 0.8594], ["Ge", 0.4835, 0.7254, 0.6839], ["Si", 0.1751, 0.158, 0.9487], ["O", 0.3161, 0.1623, 0.9648], ["O", 0.9994, 0.6663, 0.8331], ["Si", 0.8185, 0.4408, 0.9415], ["O", 0.6809, 0.3431, 0.9639], ["N", 0.6735, 0.4789, 0.8436], ["Si", 0.3873, 0.0853, 0.7904], ["O", 0.3623, 0.714, 0.813], ["O", 0.8513, 0.7214, 0.9634], ["O", 0.4949, 0.2274, 0.8103], ["O", 0.8397, 0.1588, 0.6561], ["O", 0.8627, 0.8617, 0.9084], ["Ge", 0.0039, 0.2019, 0.8772], ["O", 0.2491, 0.4389, 0.8214], ["Si", 0.4843, 0.0103, 0.6909], ["O", 0.9568, 0.315, 0.7761], ["O", 0.5328, 0.8239, 0.7502], ["O", 0.6516, 0.8304, 0.9644], ["Si", 0.0978, 0.5572, 0.7317]]}, "definitions": "The barrier for holes is the channel's valence edge less the insulator's, and that for electrons is the insulator's conduction edge less the channel's. By our own rule, the glass's valence edge passes over one filled level for every 20 anions, which in oxides usually puts it 0.2 to 0.7 eV under the highest, and with nitrogen can put it further. Its conduction edge passes over up to as many empty levels that are spread over fewer than ten atoms.", "run_times": ["r²SCAN and HSE06 on the channel's crystal (8 atoms): 8 s on 16 vCPUs (Intel Xeon).", "melt, quench and vibrations of the glass with PET-MAD, 6 runs (116 atoms): 2,434 to 2,591 s each on 4 vCPUs (AMD EPYC).", "r²SCAN relaxation of the glass in the DFT code, with no result: 590 s on 16 vCPUs (AMD EPYC).", "r²SCAN relaxation of the glass in the DFT code, 5 runs (116 atoms): 191 to 899 s each on 16 vCPUs (AMD EPYC).", "levels of the glass in the DFT code, once with HSE06 and twice with dielectric-dependent PBE0, 5 runs (116 atoms): 229 to 777 s each on 16 vCPUs (AMD EPYC, Intel Xeon).", "melt and quench of the insulator on the channel with PET-MAD, 10 runs (281 atoms): 717 to 2,177 s each on 16 vCPUs (AMD EPYC, Intel Xeon).", "r²SCAN relaxation of the stack in the DFT code, 10 runs (377 atoms): 164 to 499 s each on 16 vCPUs (AMD EPYC, Intel Xeon)."]}